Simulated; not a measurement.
{"formula": "La2Pt2Au3", "space_group": "C2/m", "property": "orbital make-up of the electronic states", "method": {"name": "r²SCAN, with Löwdin's projections of the states", "program": "our DFT code", "known_error": "In our tests on 61 crystals, our DFT code and VASP agreed within 0.05 eV on a centre and 1 point on a share nine times in ten, but another choice of orbitals often changes a share by 10 to 60% of itself, and typically moves a centre by 0.1 eV, or by 0.3 for an early metal's d and 0.7 for a metal's p."}, "notes": ["Our DFT code projects the states on free atoms' orbitals, made orthogonal by Löwdin's method, and our own script averages over energy, so counts and shares are approximate.", "A shell's centre is the mean energy of the middle 80% of its filled states, over all its element's atoms, and its marks are the means around their 10% and 90% points. Its count includes its share of the bonds, so a formally empty shell has one too.", "Energies are from the Fermi level, and states are counted down to −12 eV, or −17 for La 5d. A shell may have gaps between its marks, so its centre is a mean and needn't be a level. Weight in a distant band can pull a mark far out, and the centre too.", "Densities of states are of both spins, and are converged to about 5%, except beside narrow peaks and in dips. Those at the Fermi level are averaged over about 0.1 eV, so beside a steep edge they take in its tail.", "The rest of the states lies in shells that aren't named, such as most elements' outer s, or in no orbital, as between the atoms. Most metals' empty p shells aren't projected on, so their neighbours' counts and shares take in part of that weight.", "The d shell of La is wide enough to take in part of the neighbours' states, so its weight in the filled states and at the Fermi level can be too high.", "The f shell of La is empty in the free atom, so its count is mixed in from other states, and its weight in the filled states and at the Fermi level depends much on the projection.", "These states are calculated without spin–orbit coupling, which would split Au 5d and Pt 5d."], "values": {"filled_shells": {"La 5d": {"electrons_per_atom": 2.1, "centre_eV": -3.16, "lower_mark_eV": -5.9, "upper_mark_eV": -0.5}, "La 4f": {"electrons_per_atom": 0.2, "centre_eV": -2.65, "lower_mark_eV": -5.1, "upper_mark_eV": -0.4}, "Pt 5d": {"electrons_per_atom": 9.0, "centre_eV": -3.25, "lower_mark_eV": -5.1, "upper_mark_eV": -1.7}, "Au 5d": {"electrons_per_atom": 9.7, "centre_eV": -4.61, "lower_mark_eV": -5.9, "upper_mark_eV": -2.8}}, "states_at_the_fermi_level_per_eV_per_atom": 0.38, "mean_states_per_eV_per_atom_in_ranges_from_the_fermi_level": {"−1.5 to 0 eV": 0.42, "−0.3 to 0 eV": 0.36, "0 to 0.3 eV": 0.48, "0 to 1.5 eV": 0.59}, "shares_at_the_fermi_level_percent": {"La 5d": 38, "Pt 5d": 15, "Au 5d": 6, "La 4f": 5, "the rest": 37}, "states_at_the_fermi_level_per_eV_per_atom_of_its_element": {"La 5d": 0.51, "La 4f": 0.064, "Pt 5d": 0.19, "Au 5d": 0.054}}, "structure": {"cell": {"a": 10.291, "b": 4.241, "c": 7.144, "beta": 97.87}, "sites": [["La", "4i", 0.3835, 0, 0.6772], ["Pt", "4i", 0.0944, 0, 0.6485], ["Au", "2a", 0, 0, 0], ["Au", "4i", 0.3009, 0, 0.1219]], "relaxed_in": "r²SCAN", "starting_structure": "a calculated one from the Alexandria database"}, "ground_state": {"method": "r²SCAN", "program": "our DFT code", "energy_above_hull_meV_per_atom": 55, "magnetic_order": "none"}, "notes_on_the_results": {"notes": ["Within 1.5 eV of the Fermi level the density of states, per eV and atom and averaged over about 0.1 eV, is highest (0.74) at +1.10 eV. Within 1.5 eV of the Fermi level it is lowest (0.28) at −0.40 eV."]}, "run_times": {"this_property": ["Our DFT code, r²SCAN single point with density of states (7 atoms, 405 k-points, 2,890-point k-mesh for the density of states): 47 s on 16 vCPUs (AMD EPYC)."]}}